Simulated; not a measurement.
{"formula": "Ti3TlN", "space_group": "Pm-3m", "property": "magnetic moments under pressure", "method": {"name": "r²SCAN, from cells of slightly less and more volume with the shape and atoms relaxed, at 0 K", "program": "dft", "known_error": "In our tests of r²SCAN on three strongly magnetic metals, the net moment's fall with pressure was within 12% of the measured one in two of them, but three times too small in YFe₂, and in 29 crystals whose d ln m/d ln V was 1 or more, another meta-GGA found no magnetic order in half, and typically differed by a factor of two in the rest."}, "notes": ["The values leave out spin–orbit coupling.", "The remaining notes are on the crystal's structure and ground state.", "A real form can lie above another if it is made at high pressure or temperature. DFT can also misrank two forms, as r²SCAN puts rutile above anatase, and hcp Co above bcc."], "caution": "The crystal's structure or ground state is in some doubt; see the notes after the results.", "values": {"log_moment_slope_with_log_volume": 3.09, "hydrostatic_bulk_modulus_GPa": 150}, "structure": {"cell": {"a": 4.207}, "sites": [["Ti", "3c", 0, 0.5, 0.5], ["Tl", "1a", 0, 0, 0], ["N", "1b", 0.5, 0.5, 0.5]], "relaxed_in": "r²SCAN", "starting_structure": "a calculated one from the Materials Project"}, "ground_state": {"method": "r²SCAN", "program": "dft", "energy_above_hull_meV_per_atom": 37, "magnetic_order": "antiferromagnetic"}, "notes_on_the_results": {"notes": ["With 2% less and more volume (steps of 0.02 in ln V), and the shape and atoms relaxed, in the same magnetic order, the pressure changes by +3.13 and −2.88 GPa, which is a bulk modulus of 150 GPa.", "The integral of the spin density's size, which is 0.46 μB per atom, changes by −6.42% when squeezed and by +5.95% when stretched, so d ln m/d ln V is 3.09.", "The remaining notes are on the crystal's structure and ground state.", "The crystal lies 37 meV per atom above another structure of this formula, one from OQMD in space group Cmcm.", "DFT often gives a metal weak moments that the real one lacks, so this one's may not be real.", "In its magnetic order, a distortion strains the crystal by up to 2.5% and shifts atoms by up to 0.03 Å, which is averaged out in the structure that is given."]}, "run_times": {"this_property": ["r²SCAN relaxation in a fixed cell, 7 runs (10 atoms, 576 k-points, spin-polarised): from 29 s (2 steps) to 43 s (4 steps) on 16 vCPUs (AMD EPYC), summing to 4.2 min."]}}